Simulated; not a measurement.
{"formula": "KV2O4(IO3)3", "space_group": "Ima2", "property": "relaxed structure and ground state", "method": {"name": "rVV10", "program": "VASP 6.6.1", "in_general": "The crystal is relaxed with density functional theory in VASP, a plane-wave PAW code, using rVV10, a nonlocal van der Waals functional, with spin. DFT starts from a learned potential's guess (PET-MAD or PET-OMat) where that lies near the starting structure, and from the starting structure too where the guess goes far. A few collinear magnetic orders are tried wherever a moment survives, and the relaxation keeps the starting symmetry unless such an order lowers it. All this is at 0 K, for perfectly ordered crystals, without zero-point energy, spin–orbit coupling or a Hubbard U. VASP gives the energies, forces and stresses, and our own optimiser moves the atoms and the cell, with the stress corrected for the finite cutoff."}, "structure": {"cell": {"a": 13.952, "b": 10.333, "c": 8.005}, "sites": [["K", "4b", 0.25, 0.1083, -0.0034], ["V", "8c", 0.1288, 0.0188, 0.455], ["I", "4b", 0.25, 0.7215, 0.2167], ["I", "8c", 0.0099, 0.2489, 0.2193], ["O", "4a", 0, 0, 0.5051], ["O", "4b", 0.25, 0.5194, 0.8755], ["O", "4b", 0.25, 0.6518, 0.4269], ["O", "8c", 0.0376, 0.1557, 0.9048], ["O", "8c", 0.1007, 0.1106, 0.2488], ["O", "8c", 0.0982, 0.6569, 0.7914], ["O", "8c", 0.1483, 0.6163, 0.1327], ["O", "8c", 0.1534, 0.1441, 0.5747]], "relaxed_in": "rVV10", "starting_structure": "a measured one from the Crystallography Open Database", "before_relaxation": {"space_group": "Ima2", "cell": {"a": 14.136, "b": 10.201, "c": 8.064}, "sites": [["K", "4b", 0.25, 0.1102, 0], ["V", "8c", 0.1285, 0.0163, 0.4576], ["I", "4b", 0.25, 0.7178, 0.2138], ["I", "8c", 0.0088, 0.2446, 0.2306], ["O", "4a", 0, 0, 0.5167], ["O", "4b", 0.25, 0.5158, 0.8722], ["O", "4b", 0.25, 0.6489, 0.4195], ["O", "8c", 0.0384, 0.1574, 0.9034], ["O", "8c", 0.0968, 0.111, 0.2551], ["O", "8c", 0.0973, 0.6564, 0.8021], ["O", "8c", 0.1522, 0.6196, 0.1287], ["O", "8c", 0.1542, 0.1411, 0.5747]]}}, "values": {"volume_Å3_per_atom": 15.18, "density_g_per_cm3": 4.2, "formation_energy_eV_per_atom": -1.327, "band_gap_eV": 1.49, "least_direct_gap_eV": 1.49, "magnetic_order": "none"}, "measured": ["Measured at an unlisted temperature: a = 14.136 Å, b = 10.201 Å and c = 8.064 Å (Sun et al., Journal of the American Chemical Society, 2011; COD 4105915). The relaxed volume is 0.8% smaller. In the measured cell, the relaxed fractional coordinates put every atom within 0.09 Å of its measured place. One I atom's 3 nearest O in the measured crystal lie at a mean of 1.83 Å, and in the relaxed one the same atoms lie at a mean of 1.88 Å. Either the calculation or the measurement may be at fault, since published coordinates are often much less sure than the cell."], "notes_on_the_results": {"notes": ["Relaxed KV₂O₄(IO₃)₃: space group Ima2, 38 atoms in the primitive cell, 15.18 Å³ per atom, 4.20 g/cm³", "Neighbours: K has 8 O at 2.75 to 3.31 Å [2 more O at 3.65 Å]. V has 6 O (1 at 1.65, 4 at 1.85 to 2.01 and 1 at 2.28 Å) [VO₆ octahedron, uneven bonds, angles 79 to 100°]. I1 and I2 have 3 O at 1.82 to 1.92 Å [IO₃ trigonal pyramid]. O1 has 2 V at 1.85 Å (155° apart). O2 has 2 V at 1.85 Å (132° apart) and 1 K at 3.31 Å. O3 has 1 I at 1.83 Å and 1 K at 2.75 Å. O4 has 1 I at 1.82 Å and 1 K at 3.09 Å. O5 has 1 I at 1.92 Å, 1 V at 1.94 Å (I–O–V 127°) and 1 K at 2.90 Å. O6 has 1 I at 1.87 Å and 1 V at 2.28 Å (I–O–V 137°). O7 has 1 I at 1.91 Å and 1 V at 2.01 Å (I–O–V 138°). O8 has 1 V at 1.65 Å and 1 K at 2.96 Å. The shortest V–V distance is 3.38 Å.", "Formation energy: −1.327 eV per atom, from bcc K (space group Im-3m), bcc V (space group Im-3m), solid I₂ (space group Cmce) and O₂ molecules.", "Magnetism: no moments survive from a start with parallel spins.", "Band gap (rVV10): 1.49 eV, direct, at the zone-boundary point k = (1, 0, 0). Here k is in the reciprocal axes of the conventional cell."]}, "run_times": {"this_calculation": ["The learned potential PET-OMat, first guess at the structure, which DFT may not use (38 atoms): 9 s on 4 vCPUs (Intel Xeon).", "VASP, rVV10 single point, 2 runs (38 atoms): 6.9 min (16 k-points, spin-polarised, light settings) and 8.3 min (45 k-points) on 32 vCPUs.", "The learned potential PET-OMat, finite-difference Hessian to precondition DFT's relaxation (38 atoms): 14 s on 4 vCPUs (Intel Xeon).", "VASP, rVV10 relaxation (38 atoms, 16 k-points, 6 steps): 18 min on 32 vCPUs (Intel Xeon).", "VASP, rVV10 single point with band energies (38 atoms, 3×3×3 k-mesh, bands at 41 k-points): 16 min on 32 vCPUs (AMD EPYC).", "Together these used 26 vCPU-hours."]}}